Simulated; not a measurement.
{"formula": "Ca2ScSbO6", "space_group": "P2_1/c", "property": "point defect", "of": {"defect": "W on Sb's site"}, "method": {"name": "HSE06 supercell at one k-point, with the atoms held where r²SCAN left them after a search in PBEsol, and corrected for its size", "program": "VASP 6.6.1, with our DFT code for the band gap and the permittivities, and pydefect 0.10.1 for the correction", "known_error": "Twenty donors' levels were 0.13 eV from measured ones on average, but the eight deeper than 0.1 eV were 0.3 off and the worst 1.2."}, "notes": ["Charges from +1 to −3 were calculated, in a supercell of 80 atoms whose images lie 11.0 Å apart. There, at one mean-value k-point, away from Γ, VASP relaxed 18 defect structures with PBEsol, and then, with r²SCAN, the best at each charge that the defect held. A relaxation stops, often at its first step in the second functional, once it is predicted to gain under 4 meV more in the first or 8 meV in the second, and that gain is counted. One that runs out of steps may have up to 50 meV left. The size correction (after Kumagai and Oba) uses a static permittivity of 16 to 21 by axis.", "Where W has a partly filled d or f shell, its levels are less sure, since its structures and spins come from semilocal functionals, and a hybrid too can misplace such a shell.", "Each charge's spin was chosen at a k-point that splits degenerate levels, and in PBEsol unless another came close there, so a higher one may be the true one. Only the nearest neighbours are listed, so longer bonds may be left out.", "Spin–orbit coupling is left out, though it is strong in the 5d shell of W, so any level or spin that involves that shell is less sure.", "The remaining notes are on the crystal's structure and ground state.", "The gap in r²SCAN is typically 20 to 30% too narrow, by our tests."], "caution": "Some of these results are doubtful; see the notes after them.", "values": {"host_band_gap_eV": 5.78, "stable_charges": null, "transition_levels": [{"charges": "+1/0", "above_valence_band_eV": 4.06, "below_conduction_band_eV": 1.73}, {"charges": "0/-1", "above_valence_band_eV": 4.6, "below_conduction_band_eV": 1.18}, {"charges": "-1/-3", "above_valence_band_eV": null, "below_conduction_band_eV": null}]}, "structure": {"cell": {"a": 5.49, "b": 5.643, "c": 9.582, "beta": 124.96}, "sites": [["Ca", "4e", 0.2624, 0.05, 0.7497], ["Sc", "2a", 0, 0, 0], ["Sb", "2d", 0.5, 0, 0.5], ["O", "4e", 0.1615, 0.0329, 0.2574], ["O", "4e", 0.2583, 0.6974, 0.049], ["O", "4e", 0.3582, 0.211, 0.0519]], "relaxed_in": "r²SCAN", "starting_structure": "a calculated one from the Materials Project"}, "ground_state": {"method": "r²SCAN", "program": "our DFT code", "energy_above_hull_meV_per_atom": 0, "magnetic_order": "none"}, "notes_on_the_results": {"notes": ["VASP then ran HSE06 on five of the defect's structures and on the perfect cell, with the atoms held. Those are the states that were stable in r²SCAN or might become so, with any other spin that lay lowest in PBEsol but that neither of the two could hold, and the hybrid hasn't tested any other charge. The valence-band top is the perfect cell's highest level, moved by r²SCAN's step from its k-point to the true top, and the gap of 5.8 eV is HSE06's by our DFT code. These values leave out spin–orbit coupling, which hardly changes the ground state's gap.", "The study in r²SCAN has these doubts. At a charge of −3, but for the move of the conduction-band bottom to HSE06's, electrons are bound hardly more deeply than in the perfect crystal, if at all, and may lie on the host. So that charge isn't counted. Whether a charge more negative than −1 is stable isn't known, since that turns on an energy that this method can't give. The hybrid ran only on its structures, so a level beside a charge of −3 isn't settled here either.", "As the Fermi level rises through the gap, the defect's charge seems to go from +1 to 0, then −1, then −3. (+1/0) lies 4.06 eV above the valence-band top and 1.73 eV below the conduction-band bottom. (0/−1) lies 4.60 eV above the valence-band top and 1.18 eV below the conduction-band bottom. (−1/−3) isn't settled, and came out 5.42 eV above the valence-band top and 0.37 eV below the conduction-band bottom. It takes more than one electron at once (negative U), and there the charge −2 lies 0.46 eV higher.", "Counting from the valence-band top, the study from r²SCAN's energies, in the same gap, has (+1/0) at 4.23 eV; (0/−1) at 4.69 eV; (−1/−3) at 5.34 eV. Not all of that study's levels are settled.", "At a charge of +1, it has 6 O at 1.93 Å, where Sb had 6 O at 1.99 Å. At a charge of 0, with one unpaired electron and 83% of the atoms' spin on one W, it has 6 O at 1.95 to 2.00 Å, where Sb had 6 O at 1.99 Å. At a charge of −1, with two unpaired electrons and 86% of the atoms' spin on one W, it has 6 O at 2.01 to 2.05 Å, where Sb had 6 O at 1.99 Å. At a charge of −3, with two unpaired electrons and 86% of the atoms' spin on one W, it has 6 O at 2.01 to 2.06 Å, where Sb had 6 O at 1.99 Å.", "HSE06 often makes so wide a gap too narrow, by a few tenths of an eV or, in the widest, by over 2 eV, so levels may lie further from one edge or both than is given, and one just inside the true gap may be missed."]}, "run_times": {"this_property": ["Our DFT code, r²SCAN single point (20 atoms, 36 k-points): 13 s on 4 vCPUs (AMD EPYC).", "Our DFT code, HSE06 single point with band energies (20 atoms, 24 k-points, bands at 1 k-point): 56 s on 16 vCPUs (AMD EPYC).", "Our DFT code, r²SCAN single point with band energies (20 atoms, 72 k-points, bands at 4 k-points): 20 s on 4 vCPUs (AMD EPYC).", "Our DFT code, r²SCAN DFPT Γ-point phonons, permittivity and Born charges with their ground state (20 atoms, 36 k-points, further k-points of its own for the field's response): 42 s on 16 vCPUs (AMD EPYC).", "pydefect, finite-size charge corrections, 25 runs: 2 to 3 s each on 4 vCPUs, summing to 66 s.", "Its runs, timed or not, include those on the perfect crystal, and the semilocal search for the defect's structures."]}}